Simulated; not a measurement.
{"formula": "Zr3Cu2", "space_group": "P4/mmm", "property": "Bader charges", "method": {"name": "r²SCAN, with Bader's analysis of the density", "program": "our DFT code", "known_error": "In our tests on over 100 crystals, our DFT code's and VASP's mean charges of an element differed by 0.01 e in the median, and by about 0.3 e at most, in perchlorates, where our DFT code's match a calculation with all the electrons."}, "notes": ["Sites are numbered by element in the order of the structure's list, and are given only where an element's atoms differ by 0.05 e or more.", "A Bader charge is not an oxidation state: in a salt it's usually smaller, and in an alloy it also counts how the atoms share the space.", "Our own script averages the atoms' charges, and gives any maximum of the density on a bond between two like atoms of a non-metal or metalloid to those atoms.", "Electrons between the atoms, as in an electride, count as an atom's unless the density has a maximum there.", "The remaining notes are on the crystal's structure and ground state.", "r²SCAN can give a metal moments that are too large, or that the real one lacks, and can choose the wrong order."], "caution": "The crystal's structure or ground state is in some doubt; see the notes after the results.", "structure": {"cell": {"a": 3.253, "c": 17.517}, "sites": [["Zr", "1a", 0, 0, 0], ["Zr", "1d", 0.5, 0.5, 0.5], ["Zr", "2g", 0, 0, 0.1861], ["Zr", "2g", 0, 0, 0.375], ["Cu", "2h", 0.5, 0.5, 0.0916], ["Cu", "2h", 0.5, 0.5, 0.2817]], "relaxed_in": "r²SCAN", "starting_structure": "a calculated one from the Alexandria database"}, "values": {"mean_charges_e": {"Zr": 0.84, "Cu": -1.27}, "charges_of_unlike_sites_e": {"Zr1": 1.27, "Zr2": 0.25, "Zr3": 1.23, "Zr4": 0.54}, "mean_basin_volumes_Å3": {"Zr": 18.2, "Cu": 19.1}}, "ground_state": {"method": "r²SCAN", "program": "our DFT code", "energy_above_hull_meV_per_atom": 49, "magnetic_order": "ferromagnetic", "kind_of_order_is_decided_in_this_method": false}, "notes_on_the_results": {"notes": ["The remaining notes are on the crystal's structure and ground state.", "The magnetic order is undecided, since the lowest states are too close to rank with confidence."]}, "run_times": {"this_property": ["Our DFT code, r²SCAN single point with Bader charges (10 atoms, 484 k-points, spin-polarised): 40 s on 16 vCPUs (Intel Xeon)."]}}